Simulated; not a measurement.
{"formula": "NiIr5", "space_group": "Cm", "property": "electric field gradients and quadrupole couplings", "method": {"name": "r²SCAN", "program": "our DFT code", "known_error": "These runs use our DFT code's usual PAW data, as the ground state did."}, "notes": ["The gradients are for atoms at rest. Vzz is the tensor's principal value of largest size. A coupling is the size of eQVzz/h, for the isotope's tabulated quadrupole moment Q (Stone, IAEA, INDC(NDS)-0833, 2021). A site's number counts its element's sites in the structure's order.", "Spin–orbit coupling is left out, which can move the gradients at and beside Ir. In our tests it moved some heavy elements' by next to nothing, and Bi's in Bi₂Se₃ by over half.", "The gradients are those of the magnetic state, whose order, uneven filling of the orbitals or slight distortion can give a site a gradient or an asymmetry that the structure's symmetry forbids. Where it makes a site's atoms differ, the largest is given. An NQR line leaves out the hyperfine field of that order, which would split it.", "The remaining notes are on the crystal's structure and ground state.", "r²SCAN can give a metal moments that are too large, or that the real one lacks, and can choose the wrong order."], "caution": "Some of these results are doubtful; see the notes after them.", "values": {"sites": {"Ni": {"Vzz_1e21_V_per_m2": -1.82, "asymmetry": 0.73, "isotope": "61Ni", "quadrupole_coupling_size_MHz": 7.14, "highest_NQR_line_MHz": 3.88}, "Ir1": {"Vzz_1e21_V_per_m2": 2.41, "asymmetry": 0.27, "Vzz_axis": "at 49° to its shortest bond (to Ni)", "isotope": "191Ir", "quadrupole_coupling_size_MHz": 47.6, "highest_NQR_line_MHz": 24.1}, "Ir2": {"Vzz_1e21_V_per_m2": 3.21, "asymmetry": 0.31, "Vzz_axis": "at 38° to its shortest bond (to Ni)", "isotope": "191Ir", "quadrupole_coupling_size_MHz": 63.4, "highest_NQR_line_MHz": 32.2}, "Ir3": {"Vzz_1e21_V_per_m2": 4.2, "asymmetry": 0.18, "Vzz_axis": "at 50° to its shortest bond (to Ir)", "isotope": "191Ir", "quadrupole_coupling_size_MHz": 82.8, "highest_NQR_line_MHz": 41.6}, "Ir4": {"Vzz_1e21_V_per_m2": 2.69, "asymmetry": 0.23, "Vzz_axis": "at 64° to its shortest bond (to Ir)", "isotope": "191Ir", "quadrupole_coupling_size_MHz": 53.1, "highest_NQR_line_MHz": 26.8}, "Ir5": {"Vzz_1e21_V_per_m2": -3.35, "asymmetry": 0.97, "Vzz_axis": "at 51° to its shortest bond (to Ir)", "isotope": "191Ir", "quadrupole_coupling_size_MHz": 66.1, "highest_NQR_line_MHz": 37.8}}}, "structure": {"cell": {"a": 9.843, "b": 2.717, "c": 6.384, "beta": 104.71}, "sites": [["Ni", "2a", 0, 0, 0], ["Ir", "2a", 0.0562, 0, 0.6151], ["Ir", "2a", 0.3341, 0, 0.6731], ["Ir", "2a", 0.3872, 0, 0.275], ["Ir", "2a", 0.6642, 0, 0.3301], ["Ir", "2a", 0.7209, 0, 0.9467]], "relaxed_in": "r²SCAN", "starting_structure": "a calculated one from the Alexandria database"}, "ground_state": {"method": "r²SCAN", "program": "our DFT code", "energy_above_hull_meV_per_atom": 78, "magnetic_order": "antiferromagnetic"}, "notes_on_the_results": {"notes": ["At Ir1, a coarser mesh of k-points changes the gradient by 7%.", "At Ir3, a coarser mesh of k-points changes the gradient by 6%.", "At Ir5, a coarser mesh of k-points changes the gradient by 8%.", "By Löwdin's projections in our DFT code, Ir2's d orbitals hold 7.87 electrons, and dxy + dx²−y² − (dxz + dyz)/2 − dz² is −0.09, with z along the axis of Vzz; Ir3's d orbitals hold 7.88 electrons, and dxy + dx²−y² − (dxz + dyz)/2 − dz² is −0.04, with z along the axis of Vzz; Ir5's d orbitals hold 7.88 electrons, and dxy + dx²−y² − (dxz + dyz)/2 − dz² is +0.03, with z along the axis of Vzz. These counts move charge from anions to cations, so they compare only between sites with like neighbours, and to about 0.03 electron. A positive imbalance makes Vzz more positive, but uneven p orbitals, which aren't counted, often outweigh it.", "The gradient at Ir1, Ir2, Ir3, Ir4 and Ir5 is less sure than the known error says.", "The gradient at Ni is less sure than the known error says. In our repeats of gradients over 0.3 × 10²¹ V/m² that passed our other checks, our DFT code's and VASP's sizes differed by over a quarter at 17 of 48 sites of Ni, against 4% of the sites of most other elements.", "At Ni, a coarser mesh of k-points may change the gradient by up to a quarter, or by 0.04 × 10²¹ V/m² where it is small.", "Where the asymmetry is near 1, Vzz's sign and axis say little.", "The remaining notes are on the crystal's structure and ground state.", "Another structure of this formula, one from Alexandria in space group Pmmn, lies 40 meV per atom below the crystal."]}, "run_times": {"this_property": ["Our DFT code, r²SCAN single point with electric field gradients (12 atoms, 1,152 k-points, spin-polarised): 5.5 min on 16 vCPUs (Intel Xeon).", "Our DFT code, r²SCAN single point with electric field gradients on a coarser k-mesh as a check (12 atoms, 540 k-points, spin-polarised): 90 s on 16 vCPUs (Intel Xeon).", "Our DFT code, r²SCAN single point (12 atoms, 576 k-points, spin-polarised): 1.8 min on 16 vCPUs (AMD EPYC).", "Together these used 2.4 vCPU-hours."]}}